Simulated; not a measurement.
{"formula": "ReSbO2F8", "space_group": "P2_1/c", "property": "orbital make-up of the electronic states", "method": {"name": "r²SCAN+rVV10, with Löwdin's projections of the states", "program": "our DFT code", "known_error": "In our tests on 61 crystals, our DFT code and VASP agreed within 0.05 eV on a centre and 1 point on a share nine times in ten, but another choice of orbitals often changes a share by 10 to 60% of itself, and typically moves a centre by 0.1 eV, or by 0.3 for an early metal's d and 0.7 for a metal's p."}, "notes": ["Our DFT code projects the states on free atoms' orbitals, made orthogonal by Löwdin's method, and our own script averages over energy, so counts and shares are approximate.", "A shell's centre is the mean energy of the middle 80% of its filled states, over all its element's atoms, and its marks are the means around their 10% and 90% points. Its count includes its share of the bonds, so a formally empty shell has one too.", "What a shell has below the lowest energy that is counted, as in the 2s bands of N, O and F, is left out, so its count can be short.", "Energies are from the valence-band top, and states are counted down to −12 eV, or −17 for Sb 5s. A shell may have gaps between its marks, so its centre is a mean and needn't be a level. Weight in a distant band can pull a mark far out, and the centre too.", "The shares of the highest filled and the lowest empty state are means over any states that are degenerate with them. Those within 0.3 eV can differ, since a flatter band nearby can outweigh that state.", "The rest of the states lies in shells that aren't named, such as most elements' outer s, or in no orbital, as between the atoms. Most metals' empty p shells aren't projected on, so their neighbours' counts and shares take in part of that weight.", "These states are calculated without spin–orbit coupling, which would split Re 5d and Sb 5p.", "The remaining notes are on the crystal's structure and ground state.", "The gap of a halide in r²SCAN+rVV10 is typically 25 to 35% too narrow, by our tests.", "With spin–orbit coupling a gap in r²SCAN+rVV10 is usually too narrow, so it needn't be nearer the real one than the gap without."], "caution": "The crystal's structure or ground state is in some doubt; see the notes after the results.", "structure": {"cell": {"a": 5.381, "b": 9.828, "c": 12.242, "beta": 98.64}, "sites": [["Re", "4e", 0.3441, 0.2387, 0.2227], ["Sb", "2a", 0, 0, 0], ["Sb", "2c", 0, 0, 0.5], ["O", "4e", 0.4121, 0.1731, 0.8395], ["O", "4e", 0.4979, 0.0926, 0.2503], ["F", "4e", 0.0237, 0.1852, 0.2352], ["F", "4e", 0.0803, 0.5804, 0.6396], ["F", "4e", 0.1101, 0.0949, 0.6413], ["F", "4e", 0.1912, 0.6516, 0.0509], ["F", "4e", 0.2013, 0.1603, 0.0552], ["F", "4e", 0.2711, 0.0729, 0.4407], ["F", "4e", 0.2829, 0.5786, 0.4551], ["F", "4e", 0.4472, 0.6784, 0.861]], "relaxed_in": "r²SCAN+rVV10", "starting_structure": "a measured one from the Crystallography Open Database"}, "values": {"filled_shells": {"Re 5d": {"electrons_per_atom": 3.7, "centre_eV": -4.42, "lower_mark_eV": -5.5, "upper_mark_eV": -2.2}, "Sb 5s": {"electrons_per_atom": 0.6, "centre_eV": -7.42, "lower_mark_eV": -7.5, "upper_mark_eV": -5.8}, "Sb 5p": {"electrons_per_atom": 0.8, "centre_eV": -4.03, "lower_mark_eV": -5.7, "upper_mark_eV": -2.3}, "O 2p": {"electrons_per_atom": 4.4, "centre_eV": -1.88, "lower_mark_eV": -4.5, "upper_mark_eV": -0.1}, "F 2p": {"electrons_per_atom": 5.5, "centre_eV": -2.24, "lower_mark_eV": -5.0, "upper_mark_eV": -0.8}}, "shares_within_0.3_eV_of_the_valence_band_top_percent": {"O 2p": 86, "F 2p": 12, "the rest": 1}, "shares_within_0.3_eV_of_the_conduction_band_bottom_percent": {"Re 5d": 53, "O 2p": 29, "F 2p": 14, "the rest": 3}, "shares_of_the_highest_filled_state_percent": {"O 2p": 86, "F 2p": 13, "the rest": 1}, "shares_of_the_lowest_empty_state_percent": {"Re 5d": 51, "O 2p": 32, "F 2p": 12, "Sb 5s": 1, "the rest": 3}}, "ground_state": {"method": "r²SCAN+rVV10", "program": "our DFT code", "energy_above_hull_meV_per_atom": 0, "magnetic_order": "none"}, "notes_on_the_results": {"notes": ["The remaining notes are on the crystal's structure and ground state.", "Its volume ends 5% smaller than in the measured structure from which it began. The calculation leaves out thermal and zero-point expansion.", "The ground state's band edges weren't searched for again with spin–orbit coupling, so its gap with that may be too wide."]}, "run_times": {"this_property": ["Our DFT code, r²SCAN+rVV10 single point with density of states (48 atoms, 45 k-points, 330-point k-mesh for the density of states): 2.3 min on 16 vCPUs (AMD EPYC)."]}}